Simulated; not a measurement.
{"formula": "YScTe2", "space_group": "R-3m", "property": "optical response and colour of a metal", "method": {"name": "r²SCAN+rVV10", "program": "dft", "known_error": "In our tests on 21 metals, its reflectance near 633 nm missed the measured one by 4 percentage points in the median, but by 19 to 28 in copper, TiN and AuAl₂, and in an earlier test by 38 in VN."}, "notes": ["The spectrum is that of independent particles, without local fields or spin–orbit coupling. The free electrons' damping isn't calculated, but taken as 0.1 eV. The transitions between bands are smeared by 0.1 eV, and their lifetimes, which would smooth peaks and dips, are left out.", "A reflectance is a flat surface's at normal incidence, and the colour is that of its mirror reflection in daylight. They and ε are means over polarisations. The film is free-standing and has that mean ε, and the sunlight is AM1.5G. The sphere is far smaller than the wavelength, and a value for a range is a mean over photon energy. The dip is the lowest clear local minimum from 390 to 750 nm, and its place is only rough.", "The lowest plasmon is taken as the first energy at which ε₁ rises through zero with an ε₂ under 2, or under 5 if that zero is sharp. The strongest peak of energy loss can lie far higher. Over 8 eV ε₁ often grazes zero, so the plasmon can be many eV wide, and another zero could have counted. Its energy hasn't been tested against measurement."], "caution": "The crystal's structure or ground state is in some doubt; see the notes after the results.", "values": {"unscreened_plasma_energy_of_free_electrons_eV": 5.05, "polarisation_of_plasmon_and_onset": "none, as they are those of the mean ε", "lowest_plasmon_eV": 16.26, "interband_onset_eV": null, "reflectance_percent": {"450 nm": 17, "550 nm": 16, "633 nm": 42, "650 nm": 46}, "permittivity_at_633_nm": {"ε1": -1.8, "ε2": 2.9}, "dip_in_reflectance": {"wavelength_nm": 510, "reflectance_percent": 8}, "interband_ε2": {"0.5 eV": 16, "0.75 eV": 5.9, "1 eV": 4.8, "1.25 eV": 4.2, "1.5 eV": 3.9, "2 eV": 2.5, "3 eV": 3.3, "5 eV": 9.2}, "plasmonic_quality_−ε1/ε2_at_633_nm": 0.6, "colour_CIELAB": {"L*": 52, "a*": 32, "b*": 9, "C*": 33}, "sunlight_absorbed_by_an_opaque_piece_percent": 46, "daylight_through_a_10_nm_film_percent": 79, "width_of_hyperbolic_range_eV": 0.0, "absorption_of_a_small_sphere_in_water_um2_per_um3": {"400 to 700 nm": 24, "700 to 1350 nm": 17}, "mean_interband_ε2_from_800_to_2500_nm": 5.7}, "structure": {"cell": {"a": 4.242, "c": 20.806}, "sites": [["Y", "3a", 0, 0, 0], ["Sc", "3b", 0, 0, 0.5], ["Te", "6c", 0, 0, 0.245]], "relaxed_in": "r²SCAN+rVV10", "starting_structure": "a calculated one from the Alexandria database"}, "ground_state": {"method": "r²SCAN+rVV10", "program": "dft", "energy_above_hull_meV_per_atom": 59, "magnetic_order": "none"}, "notes_on_the_results": {"notes": ["The free electrons' plasma energy is 5.05 eV (5.0 across c and 5.1 along c). The mean ε₁ first rises through zero at 2.19 eV, but with an ε₂ of 2.3 that is too damped to count as a plasmon. With such a loss a zero counts only if its width is under a fifth of its energy, and this one's width is 0.66 eV. The lowest zero that is sharp, or has little loss, is the plasmon at 16.26 eV. By axis, the lowest plasmons are: none under 8 eV (a zero at 2.18 eV is too damped) across c and 2.21 eV along c.", "Up to 8 eV, the mean ε₂ of the transitions between bands has a local peak of 9.3 at 4.8 eV. It is already over 1 at 0.3 eV, the lowest energy that is looked at, so no onset is given. A clear window, in which it stays under 1 just above the plasmon, is looked for only where the plasmon lies under 5 eV.", "At 633 nm, depending on the polarisation, it reflects 40% across c and 46% along c, a contrast of 7 points by the unrounded values.", "Between 0.5 and 5 eV, a small sphere of it in water absorbs with its most prominent peak at 1.86 eV, where its cross-section for each volume is 58 μm² per μm³ and ε is −3.1 + 3.1i for the polarisation that absorbs most. The sphere's plasmon needs ε₁ near −3.5 and a small ε₂.", "From 6.32 eV to 6.80 eV, ε₁ is negative for one polarisation and positive for another, and that is the widest of several such stretches. But to count as hyperbolic it has to be larger in size than ε₂ in both, and no such range is 0.05 eV wide. Within that stretch it comes nearest at 6.68 eV, where ε is 0.40 + 7.5i across c and −1.1 + 7.7i along c.", "The remaining notes are on the crystal's structure and ground state.", "Another structure of this formula, one from OQMD in space group P-3m1, lies 45 meV per atom below the crystal."]}, "run_times": {"this_property": ["r²SCAN+rVV10 single point with independent-particle optics (4 atoms, 500 k-points, 70 bands, k·p interpolation between the k-points): 3.1 min on 4 vCPUs (Intel Xeon)."]}}